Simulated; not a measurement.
{"formula": "Ba3Bi2WO9", "space_group": "P-3c1", "property": "Bader charges", "method": {"name": "r²SCAN, with Bader's analysis of the density", "program": "our DFT code", "known_error": "In our tests on over 100 crystals, our DFT code's and VASP's mean charges of an element differed by 0.01 e in the median, and by about 0.3 e at most, in perchlorates, where our DFT code's match a calculation with all the electrons."}, "notes": ["A Bader charge is not an oxidation state: in a salt it's usually smaller, and in an alloy it also counts how the atoms share the space.", "Our own script averages the atoms' charges, and gives any maximum of the density on a bond between two like atoms of a non-metal or metalloid to those atoms.", "The values leave out spin–orbit coupling.", "The remaining notes are on the crystal's structure and ground state.", "With spin–orbit coupling a gap in r²SCAN is usually too narrow, so it needn't be nearer the real one than the gap without."], "structure": {"cell": {"a": 6.215, "c": 14.686}, "sites": [["Ba", "2a", 0, 0, 0.25], ["Ba", "4d", "1/3", "2/3", 0.0828], ["Bi", "4d", "1/3", "2/3", 0.3339], ["W", "2b", 0, 0, 0], ["O", "6f", 0.4427, 0, 0.25], ["O", "12g", 0.0646, 0.28, 0.9244]], "relaxed_in": "r²SCAN", "starting_structure": "a calculated one from the Open Quantum Materials Database"}, "values": {"mean_charges_e": {"Ba": 1.6, "Bi": 1.91, "W": 3.12, "O": -1.3}, "mean_basin_volumes_Å3": {"Ba": 23.8, "Bi": 17.4, "W": 8.6, "O": 14.5}}, "ground_state": {"method": "r²SCAN", "program": "our DFT code", "energy_above_hull_meV_per_atom": 33, "magnetic_order": "none"}, "notes_on_the_results": {"notes": ["The remaining notes are on the crystal's structure and ground state.", "Without spin–orbit coupling, a wide gap in r²SCAN of an oxide of Bi is typically within about 10% of the measured edge of absorption."]}, "run_times": {"this_property": ["Our DFT code, r²SCAN single point with Bader charges (30 atoms, 72 k-points): 54 s on 4 vCPUs (Intel Xeon)."]}}